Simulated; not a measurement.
{"formula": "RbTmO2", "space_group": "R-3m", "property": "point defect", "of": {"defect": "F on O's site"}, "method": {"name": "r²SCAN supercell at one k-point, searched from several starting structures in PBEsol, corrected for its size, and set against HSE06's band edges", "program": "VASP 6.6.1, with our DFT code for the band edges and the permittivity, and pydefect 0.10.1 for the correction"}, "notes": ["Charges from +1 to −1 were calculated, in a supercell of 48 atoms whose images lie 9.6 Å apart. There, at one mean-value k-point, away from Γ, VASP relaxed ten defect structures with PBEsol, and then, with r²SCAN, the best at each charge that the defect held. A relaxation stops, often at its first step in the second functional, once it is predicted to gain under 4 meV more in the first or 8 meV in the second, and that gain is counted. One that runs out of steps may have up to 50 meV left. The size correction (after Kumagai and Oba) uses a static permittivity of 9.8 to 15.9 by axis.", "Aligned by the mean electrostatic potential, HSE06's valence-band top lies 0.73 eV below r²SCAN's, and its conduction-band bottom 0.29 eV above r²SCAN's, whose gap is 4.14 eV with the supercell's settings. The 4f electrons of Tm are held in the core, so any band edge, level or trapping that they would bring is left out. Unless it is said below, a deep level stays put while those edges move, so its depth changes by that edge's shift.", "The remaining notes are on the crystal's structure and ground state.", "Tm is calculated as trivalent, with its 4f electrons held in the core, so their moment and levels are left out. Its PAW file is pslibrary's, regenerated with an added f projector that was set by agreement with VASP.", "Tm's empty 4f level may really lie below the conduction band, and narrow the gap.", "The gap in r²SCAN is usually too narrow, unless a real 4f level lies inside it."], "caution": "Some of these results are doubtful; see the notes after them.", "values": {"host_band_gap_eV": 5.16, "stable_charges": [1, 0], "further_charges_may_be_stable": true, "transition_levels": [{"charges": "+1/0", "above_valence_band_eV": 5.12, "below_conduction_band_eV": 0.04, "kind": "shallow donor"}], "formation_energy_with_fermi_level_at_valence_band_top_eV": {"+1": -2.41, "0": 2.71}, "formation_energy_with_fermi_level_in_mid_gap_eV": 0.17, "growth_for_these_energies": {"favours_the_defect": "most", "chemical_potentials_from_elements_at_0_K_eV": {"F": -5.74, "O": -4.22}, "in_equilibrium_with": ["elemental Rb", "solid Tm₂O₃ from the Materials Project", "solid RbF from the Materials Project"]}}, "structure": {"cell": {"a": 3.413, "c": 19.455}, "sites": [["Rb", "3a", 0, 0, 0], ["Tm", "3b", 0, 0, 0.5], ["O", "6c", 0, 0, 0.2244]], "relaxed_in": "r²SCAN", "starting_structure": "a measured one from the Crystallography Open Database"}, "ground_state": {"method": "r²SCAN", "program": "our DFT code", "energy_above_hull_meV_per_atom": 0, "magnetic_order_without_4f_moments": "none"}, "notes_on_the_results": {"notes": ["The level (+1/0) is shallow: no deeper state of its electron was found by a search that began in PBEsol, and a hydrogen-like model with a calculated band mass of 0.56 free-electron masses binds it by roughly 0.041 eV.", "At a charge of +1, it has 3 Tm at 2.42 Å and 3 Rb at 2.90 Å, where O had 3 Tm at 2.27 Å and 3 Rb at 2.89 Å.", "At a charge of −1 the extra electrons spread widely from each of the search's usual starting structures that settled in PBEsol, whose conduction band lies too low. So four distorted starting structures were relaxed again at a k-point where that band lies 0.32 eV higher. None gave a settled structure with those electrons localised in the gap. A DX centre isn't ruled out.", "F₂ and O₂ are taken as no richer than at 1000 K and 1 bar, and all else is at 0 K. With the Fermi level less than 2.41 eV above the valence-band top its energy is below zero, so it would form until it had pushed the Fermi level back.", "Only the nearest neighbours are listed, so longer bonds may be left out. HSE06 often makes so wide a gap too narrow, by a few tenths of an eV or, in the widest, by over 2 eV, so levels may lie further from one edge or both than is given, and one just inside the true gap may be missed. The edges' error also passes into the formation energies of charged states, and of those with a shallow or localised carrier.", "Another form of this crystal is 2 meV per atom lower, so this one may be unstable to a distortion that this supercell can't hold."], "on_the_method": {"known_error": "Twenty donors' levels were 0.15 eV from measured ones on average, but the seven deeper than 0.1 eV were 0.4 off and the worst 1.4; formation energies were 0.5 eV off for Schottky and Frenkel pairs, nearly all in halides, and a like calculation of neutral oxygen vacancies was 0.8 eV off."}}, "run_times": {"this_property": ["Our DFT code, r²SCAN single point (4 atoms, 196 k-points): 5 s on 4 vCPUs (Intel Xeon).", "Our DFT code, HSE06 single point with band energies (4 atoms, 100 k-points, bands at 1 k-point): 30 s on 16 vCPUs (Intel Xeon).", "Our DFT code, r²SCAN single point with band energies (4 atoms, 432 k-points, bands at 4 k-points): 6 s on 4 vCPUs (Intel Xeon).", "Our DFT code, r²SCAN DFPT Γ-point phonons, permittivity and Born charges with their ground state (4 atoms, 196 k-points, 256-point k-mesh for the field's response in a reduced basis, 672-point k-mesh for the sum of the electric susceptibility): 2.7 min on 4 vCPUs (Intel Xeon).", "pydefect, finite-size charge corrections, 9 runs: 2 to 3 s each on 4 vCPUs (AMD EPYC), summing to 21 s.", "Its runs, timed or not, include those on the perfect crystal, and any on an element, but not those behind its hull of competing phases."]}}